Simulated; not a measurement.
{"reaction": "TiCl4 + H2S → TiCl3(SH) + HCl", "what": "Exchange of Cl in titanium tetrachloride with H2S, in the gas", "ligands": {"SH": "sulfanyl"}, "about": "Each species is calculated as one uncharged molecule in vacuum, in its lowest form found, whatever its form in a real solid, liquid or vapour. Molecules are chosen to fill series, and some have never been made.", "series": ["Exchange of Cl in MCl4 with H2S, in the gas", "Exchange of X in TiX4 with H2S, in the gas", "Exchange of Cl in TiCl4 with a co-reactant, in the gas"], "method": {"program": "The DFT code, in Gaussian basis sets, with all electrons and scalar relativity (X2C).", "structures": "Shapes, conformers and spins were searched with the learned potential OrbMol-v2. The lowest few of each spin were then relaxed in PBE0-D3(BJ), which also gave the harmonic vibrations. That used x2c-TZVPPall on C and H, and the energies' basis on other atoms.", "energies": "Single points on those structures, each with a search for lower electronic states, in x2c-TZVPPall (quadruple zeta from K on) with added diffuse functions, and with no counterpoise correction. Open shells are unrestricted, and so is a singlet where that lowers it. Each species has the spin that is lowest in ωB97M-V, which is the main method. ωB97M(2) is a double hybrid.", "CCSD(T)": "On restricted Hartree–Fock orbitals, in x2c-TZVPPall, plus MP2's change on going to x2c-QZVPPall with added diffuse functions. Hf to Hg instead have cc-pwCVTZ-PP and cc-pwCVQZ-PP, with core potentials. The valence is correlated, with any shells just under it, and the rest is frozen. It isn't extrapolated to a complete basis.", "thermal_terms": "An ideal gas at 1 bar, of rigid rotors with PBE0-D3(BJ)'s unscaled harmonic vibrations. The entropy of modes under about 100 cm⁻¹ is damped by Grimme's formula. Only one conformer counts, so entropies and free energies of floppy molecules are rough. All the methods share these terms, and the spin–orbit shift.", "charges_and_bond_orders": "Intrinsic charges and spin populations come from the DFT code's own form of intrinsic atomic orbitals, and bond orders are Wiberg–Mayer indices in similar orbitals.", "spin_orbit_coupling": "Only degenerate radicals' first-order lowering is counted, from their PBE0 orbitals, or for a free atom from the DFT code's built-in PBE atom."}, "check_against_measurements": "This reaction counts as unchecked, as the check had too few cases like it. On 30 measured exchange enthalpies (nearly all the mean, per ligand, of replacing all of a centre's halides, methyls or hydrides with HF or water), ωB97M-V is off by a mean of 5 kJ/mol (11%), and passes the marks that were set beforehand.", "check_of_the_search": "Of 139 random reactions that were searched again, with 2.5 times the effort and other random starts, 0 of 263 species and 2 of 32 saddles came out over 4 kJ/mol lower. The largest fall in a barrier was 41 kJ/mol (13%). The reaction enthalpies moved by a mean of 0.1 kJ/mol (0.04%). That leaves out 1 whose repeat hadn't ended.", "products_less_reactants": {"enthalpy_at_298_K_kJ_per_mol": {"ωB97M-V": 54.3, "PBE0-D3(BJ)": 51.0, "r²SCAN-D4": 54.2, "ωB97M(2)": 51.7, "CCSD(T)": 50.8}, "agreement": "The 5 values agree on its sign. They span 4 kJ/mol, or 6% of ωB97M-V's.", "its_parts_kJ_per_mol": {"ωB97M-V electronic energy": 55.6, "spin–orbit shift": 0.0, "PBE0-D3(BJ) zero-point energy": -2.5, "heating to 298 K": 1.3}, "PBE0-D3(BJ)_entropy_at_298_K_J_per_mol_K": 17, "ωB97M-V_Gibbs_energy_at_1_bar_kJ_per_mol": {"298 K": 49, "500 K": 46, "700 K": 42}, "D3(BJ)_dispersion's_part_of_PBE0's_value_kJ_per_mol": -2.2}, "barrier": {"path": "One step, in the reactant's spin, in which one molecule of the co-reactant binds to the centre, and passes a hydrogen to the leaving ligand's donor atom. No other mechanism was searched, and one may be faster. Any complex of the two reactants isn't calculated here. Where a Lewis acid meets a base such as NH3 or H2O, the barrier from their complex can be higher by 100 kJ/mol or more.", "search": "It's the lowest found in 16 tries with the learned potential OrbMol-v2, refined in PBE0-D3(BJ). It was followed downhill to both sides in PBE0-D3(BJ) too.", "check_against_measurements": "This kind of step is unchecked, as the check had no such case. A check on 9 measured activation energies (of β-hydride elimination from alkyls of B, Al and Ga, and of the decay of SiH4, Si2H6 and GeH4) missed its marks, as only 5 gave a saddle in PBE0. With ωB97M-V added for such saddles, 9 of the same cases give one, and ωB97M-V is off by a mean of 10 kJ/mol (6.3%), and most on Si2H6, whose saddle lies under its products. Its changes between like molecules are 83% off, and too few are clear for a verdict.", "from_the_separate_reactants_to_the_saddle_without_tunnelling": {"enthalpy_at_298_K_kJ_per_mol": {"ωB97M-V": 91.8, "PBE0-D3(BJ)": 71.3, "r²SCAN-D4": 71.4, "ωB97M(2)": 90.5, "CCSD(T)": 91.2}, "agreement": "The 5 values agree on its sign. They span 21 kJ/mol, or 22% of ωB97M-V's.", "its_parts_kJ_per_mol": {"ωB97M-V electronic energy": 98.1, "spin–orbit shift": 0.0, "PBE0-D3(BJ) zero-point energy": -3.0, "heating to 298 K": -3.3}, "PBE0-D3(BJ)_entropy_at_298_K_J_per_mol_K": -133, "ωB97M-V_Gibbs_energy_at_1_bar_kJ_per_mol": {"298 K": 131, "500 K": 159, "700 K": 186}, "D3(BJ)_dispersion's_part_of_PBE0's_value_kJ_per_mol": -14.1}, "saddle_in_PBE0-D3(BJ)": {"imaginary_wavenumber_cm⁻¹": 328, "breaking": [{"bond": "S–H", "length_Å": 1.728, "order": 0.39}, {"bond": "Ti–Cl", "length_Å": 2.654, "order": 0.31}], "forming": [{"bond": "Cl–H", "length_Å": 1.463, "order": 0.55}, {"bond": "Ti–S", "length_Å": 2.444, "order": 0.7}], "moving_hydrogen's_intrinsic_charge_e": 0.18, "centre's_intrinsic_charge_e": 1.17, "atoms_Å": "Ti 0.000 0.000 0.000; Cl 0.960 -2.156 -1.213; Cl -0.550 2.032 0.564; Cl 0.920 -0.700 1.831; Cl -1.979 -0.793 -0.417; S 1.431 0.823 -1.803; H 1.323 -0.900 -1.871; H 0.360 1.146 -2.551"}}, "rates": {"method": "Transition-state theory for this one path, with no tunnelling or recrossing, for a free precursor molecule in 100 Pa of the co-reactant. It's capped where the step or its reverse would outrun the collisions of hard spheres 5 Å across. Where the two bind by over about 90 kJ/mol, most of the precursor can be held as their complex, and reacts more slowly than this. It's the forward rate alone, in the high-pressure limit, so a small molecule at a reactor's pressure can be far slower, and a surface far faster. The rates aren't checked against measurements, and an error of 10 kJ/mol changes one 8-fold at 300 °C. The methods share their entropies, whose error can be tenfold too, and isn't in the spread.", "200 °C": {"log10_of_the_rate_per_s": {"ωB97M-V": -7.2, "PBE0-D3(BJ)": -4.9, "r²SCAN-D4": -4.9, "ωB97M(2)": -7.0, "CCSD(T)": -7.1}, "spread_across_methods_in_powers_of_ten": 2.3, "in_ωB97M-V": {"set_by": "the saddle", "ΔH_kJ_per_mol": 93, "log10_of_the_prefactor_of_exp(−ΔH/RT)_per_s": 3.1}}, "300 °C": {"log10_of_the_rate_per_s": {"ωB97M-V": -5.3, "PBE0-D3(BJ)": -3.4, "r²SCAN-D4": -3.4, "ωB97M(2)": -5.2, "CCSD(T)": -5.3}, "spread_across_methods_in_powers_of_ten": 1.9, "in_ωB97M-V": {"set_by": "the saddle", "ΔH_kJ_per_mol": 94, "log10_of_the_prefactor_of_exp(−ΔH/RT)_per_s": 3.3}}, "400 °C": {"log10_of_the_rate_per_s": {"ωB97M-V": -4.0, "PBE0-D3(BJ)": -2.4, "r²SCAN-D4": -2.4, "ωB97M(2)": -3.9, "CCSD(T)": -3.9}, "spread_across_methods_in_powers_of_ten": 1.6, "in_ωB97M-V": {"set_by": "the saddle", "ΔH_kJ_per_mol": 95, "log10_of_the_prefactor_of_exp(−ΔH/RT)_per_s": 3.4}}}, "species": [{"species": "TiCl4", "name": "titanium tetrachloride", "formula": "Cl4Ti", "spin": "singlet", "starts_relaxed": {"by the learned potential": 16, "by DFT, until clearly higher": 3}, "in_PBE0-D3(BJ)": {"bonds_to_the_centre": [{"ligand": "Cl", "count": 4, "distances_Å": {"Ti–Cl": 2.163}, "bond_order": 1.08, "relaxed_force_constant_N_per_m": 269, "ligand's_intrinsic_charge_e": -0.29}], "angles_degrees": {"Cl–Ti–Cl": [109]}, "centre's_charge_e": {"intrinsic": 1.18, "Bader": 2.06}, "dipole_moment_D": 0.0, "highest_filled_level_eV": -9.63, "orbital_gap_eV": 5.93, "zero_point_energy_kJ_per_mol": 15.2, "entropy_at_298_K_J_per_mol_K": 351, "strongest_harmonic_infrared_bands_[cm⁻¹,km/mol]": [[509, 438]], "atoms_Å": "Ti 0.000 0.000 0.000; Cl 1.561 -1.172 -0.932; Cl 0.659 2.050 0.199; Cl -0.437 -0.809 1.957; Cl -1.782 -0.070 -1.223"}}, {"species": "H2S", "name": "hydrogen sulfide", "formula": "H2S", "smiles": "S", "spin": "singlet"}, {"species": "TiCl3(SH)", "name": "trichloro(sulfanyl)titanium", "formula": "HCl3STi", "spin": "singlet", "starts_relaxed": {"by the learned potential": 24, "by DFT, until clearly higher": 3}, "in_PBE0-D3(BJ)": {"bonds_to_the_centre": [{"ligand": "Cl", "count": 2, "distances_Å": {"Ti–Cl": 2.173}, "bond_order": 1.04, "relaxed_force_constant_N_per_m": 258, "ligand's_intrinsic_charge_e": -0.32}, {"ligand": "Cl", "count": 1, "distances_Å": {"Ti–Cl": 2.162}, "bond_order": 1.1, "relaxed_force_constant_N_per_m": 268, "ligand's_intrinsic_charge_e": -0.29}, {"ligand": "SH", "count": 1, "distances_Å": {"Ti–S": 2.254}, "bond_order": 1.16, "relaxed_force_constant_N_per_m": 220, "ligand's_intrinsic_charge_e": -0.2}], "angles_degrees": {"Cl–Ti–Cl": [109, 112], "Cl–Ti–S": [104, 109]}, "centre's_charge_e": {"intrinsic": 1.15, "Bader": 2.01}, "dipole_moment_D": 0.84, "highest_filled_level_eV": -8.32, "orbital_gap_eV": 4.73, "zero_point_energy_kJ_per_mol": 34.6, "entropy_at_298_K_J_per_mol_K": 387, "strongest_harmonic_infrared_bands_[cm⁻¹,km/mol]": [[163, 17], [447, 72], [498, 267], [553, 59], [2667, 10]], "atoms_Å": "Ti 0.000 0.000 0.000; Cl 1.521 -0.542 -1.454; Cl -1.446 1.390 -0.808; Cl -0.934 -1.807 0.764; S 0.959 1.122 1.703; H 1.742 0.058 1.976"}}, {"species": "HCl", "name": "hydrogen chloride", "formula": "HCl", "smiles": "Cl", "spin": "singlet"}], "run_times": ["search over shapes, conformers and spins, with the learned potential OrbMol-v2, 4 runs (2 to 6 atoms): 9 to 34 s each on 4 vCPUs (AMD EPYC).", "PBE0-D3(BJ) relaxations and vibrations, in the DFT code, 4 runs (2 to 6 atoms): 4 to 458 s each on 4 vCPUs (AMD EPYC).", "single points in four functionals, with PBE0's charges and bond orders, in the DFT code, 5 runs (2 to 8 atoms): 8 to 227 s each on 4 vCPUs (AMD EPYC).", "CCSD(T) in a triple-zeta basis, and MP2 in a quadruple-zeta one, in the DFT code, 2 runs (5 to 6 atoms): 25 to 55 s each on 8 vCPUs (AMD EPYC).", "CCSD(T) in a triple-zeta basis, and MP2 in a quadruple-zeta one, in the DFT code, 2 runs (2 to 3 atoms): 3 to 7 s each on 4 vCPUs (AMD EPYC).", "search for the saddle point, with the learned potential OrbMol-v2 (8 atoms): 88 s on 4 vCPUs (AMD EPYC).", "PBE0-D3(BJ) saddle search and vibrations, in the DFT code (8 atoms): 903 s on 4 vCPUs (AMD EPYC).", "CCSD(T) in a triple-zeta basis, and MP2 in a quadruple-zeta one, in the DFT code (8 atoms): 88 s on 16 vCPUs (AMD EPYC)."]}